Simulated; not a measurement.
{"material": "amorphous Hf₅₄La₂₈Mg₁₈ oxide", "family": "amorphous high-κ oxides", "design": {"base": "Hf", "second": "La", "second_percent": 28, "third": "Mg", "third_percent": 18, "fourth": null, "fourth_percent": 0, "nitrogen": 0}, "nominal_atomic_percent": {"Hf": 20.15, "La": 10.45, "Mg": 6.72, "O": 62.69}, "method": "One cell of this glass, which learned potentials quenched from the melt and DFT then relaxed. One cell's values scatter about the glass's. Springs kept the hot anions from pairing. So fast a quench leaves more disorder than a real glass has, and the composition may really crystallise or unmix. VASP then calculated the cells in r²SCAN+rVV10 at one k-point, without spin. A cell counts as relaxed if no force is over 0.15 eV/Å. A learned potential proposes how the ions follow a strain or a field, and directions in which it slides are pinned. That can leave one cell's modulus a fifth too high. The moduli are Voigt's averages, an upper bound. Neighbours are counted within 1.32 times the cation's usual distance to its three nearest anions, and their means are over the cations. The mean bond length averages each kind of bond's median. The formation energy is from the elements' crystals and molecules, whose runs had their own cutoff and k-meshes, with no correction. The electrons' responses are plain r²SCAN's. The spectrum is of independent electrons on a finer mesh, with the empty bands raised by HSE06's shift. Tauc's line is fitted where α is 30,000 to 200,000 per cm, and no gap is given where it ends well below the cells' lowest transitions. The index is at 633 nm, from ε∞ in a finite field, with that spectrum's dispersion.", "check_against_measurements": {"summary": "Against measurements on dense films and bulk glasses of oxides and oxynitrides, this method's mean error, and its root-mean-square error in a change, were: density 1% low and 5% (45 cases); Young's modulus 18% low and 21% (29 cases); index 1% high and 3% (34 cases); dielectric constant κ 3% low and 37% (76 cases); Tauc gap 13% low and 23% (31 cases, and 1 with no value). Over amorphous materials of all sorts, they were 1% high and 2% for 50 bond lengths, and 1% high and 13% for 53 coordination numbers. No formation energy or thermal conductivity was compared.", "properties": {"density": {"bar": "met", "least_change_taken_as_resolved": "12%"}, "Young's modulus": {"bar": "missed, with an error in a change of 21% (23% among films), against a bar of 11% and 64% for predicting no change", "least_change_taken_as_resolved": "26%"}, "refractive index": {"bar": "missed, with an error in a change of 4.1% among films, against a bar of 3.5% and 19% for predicting no change", "least_change_taken_as_resolved": "7%"}, "dielectric constant κ": {"bar": "missed, with an error in a change of 37% (45% among films), against a bar of 15% and 90% for predicting no change", "least_change_taken_as_resolved": "57%"}, "Tauc gap": {"bar": "missed, with an error in a change of 23%, against a bar of 9% and 39% for predicting no change", "least_change_taken_as_resolved": "26%"}, "mean bond length": {"bar": "missed, with an error in a change of 2.7% among films, against a bar of 2% and 22% for predicting no change", "least_change_taken_as_resolved": "4%"}, "mean coordination number": {"bar": "missed, with an error in a change of 13% (15% among films), against a bar of 10% and 69% for predicting no change", "least_change_taken_as_resolved": "17%"}}}, "atoms_in_the_cell": {"Hf": 20, "La": 10, "Mg": 7, "O": 62}, "density_g_per_cm3": 7.668, "youngs_modulus_gpa": 120.566, "mean_coordination": 6.054, "mean_bond_length_angstrom": 2.218, "formation_energy_ev_per_atom": -3.648, "static_dielectric_constant": 19.848, "refractive_index": 2.024, "tauc_gap_ev": 5.602, "bulk_modulus_gpa": 121.503, "shear_modulus_gpa": 45.169, "electronic_dielectric_constant": 3.986, "hse06_gap_between_levels_at_gamma_ev": 5.39, "failures": [], "structure_from_the_learned_potential": {"cubic_cell_side_angstrom": 11.0, "positions_angstrom": {"Hf": [[3.309, 6.803, 4.301], [7.838, 10.654, 3.652], [7.4, 2.267, 10.55], [8.551, 8.43, 10.735], [10.626, 3.184, 10.268], [7.435, 7.3, 3.001], [2.834, 10.345, 8.68], [4.748, 4.642, 1.598], [9.729, 0.636, 1.062], [4.77, 9.62, 5.859], [6.484, 5.2, 9.826], [6.1, 10.123, 8.89], [9.681, 5.75, 1.023], [0.916, 2.19, 6.962], [1.402, 7.93, 7.22], [2.718, 10.221, 2.807], [0.62, 2.184, 3.191], [10.78, 8.637, 2.762], [9.703, 6.376, 8.745], [2.539, 4.853, 6.67]], "La": [[7.798, 3.236, 2.864], [8.241, 8.467, 6.301], [7.755, 1.511, 6.315], [2.416, 5.295, 9.861], [10.318, 5.674, 4.633], [4.277, 2.185, 4.553], [4.501, 2.305, 8.422], [4.376, 8.002, 0.83], [6.309, 5.045, 6.052], [10.14, 10.618, 8.518]], "Mg": [[1.016, 8.319, 10.871], [4.683, 7.481, 8.01], [6.093, 10.681, 1.009], [9.595, 3.985, 7.044], [1.587, 5.286, 1.877], [0.073, 10.523, 5.386], [2.507, 1.763, 0.573]], "O": [[9.551, 4.384, 8.993], [1.63, 6.657, 5.449], [2.985, 6.621, 7.744], [6.806, 3.367, 8.94], [10.76, 9.022, 6.723], [6.155, 6.116, 8.136], [4.193, 10.372, 1.426], [2.826, 2.739, 6.457], [9.096, 10.739, 5.243], [1.023, 9.562, 4.018], [2.372, 7.004, 0.309], [3.325, 5.631, 2.658], [8.827, 8.278, 8.724], [3.784, 4.361, 8.225], [0.531, 4.195, 6.362], [9.298, 1.544, 10.149], [5.461, 3.647, 3.168], [3.185, 3.667, 0.72], [4.268, 9.025, 9.449], [1.124, 3.067, 8.952], [2.368, 1.317, 2.587], [8.396, 3.756, 5.427], [7.144, 6.798, 4.873], [9.712, 1.762, 2.845], [9.787, 9.996, 10.792], [9.906, 1.978, 7.332], [7.786, 10.836, 8.048], [8.66, 5.474, 2.793], [5.928, 6.413, 2.057], [6.035, 8.77, 7.42], [2.932, 9.207, 6.885], [0.677, 1.424, 5.025], [10.397, 7.198, 10.61], [6.711, 9.245, 10.675], [9.526, 10.199, 2.462], [7.671, 0.976, 1.274], [1.312, 9.059, 9.085], [1.262, 0.337, 7.628], [4.628, 7.665, 5.471], [0.595, 6.383, 8.285], [3.902, 5.001, 5.267], [5.68, 2.659, 6.303], [3.025, 0.909, 9.872], [0.395, 4.74, 0.343], [6.334, 3.701, 0.527], [6.631, 9.941, 5.149], [8.982, 3.727, 0.626], [6.915, 1.36, 3.996], [8.91, 7.698, 1.569], [1.19, 9.498, 1.443], [4.664, 0.029, 7.592], [0.738, 4.097, 3.288], [4.812, 5.789, 10.693], [9.422, 7.952, 4.173], [9.161, 6.084, 6.832], [6.842, 9.259, 2.515], [0.168, 6.625, 2.375], [3.381, 8.322, 3.023], [8.089, 6.248, 10.471], [3.857, 10.809, 4.487], [0.423, 1.806, 0.789], [6.02, 0.879, 10.125]]}}, "structure_relaxed_by_dft": {"cubic_cell_side_angstrom": 10.985, "positions_angstrom": {"Hf": [[3.293, 6.79, 4.287], [7.827, 10.629, 3.644], [7.414, 2.263, 10.535], [8.532, 8.409, 10.721], [10.636, 3.178, 10.253], [7.438, 7.287, 3.008], [2.824, 10.325, 8.652], [4.753, 4.639, 1.581], [9.727, 0.628, 1.057], [4.763, 9.597, 5.86], [6.496, 5.179, 9.821], [6.073, 10.113, 8.898], [9.67, 5.732, 1.022], [0.909, 2.19, 6.936], [1.391, 7.917, 7.212], [2.709, 10.22, 2.817], [0.624, 2.192, 3.156], [10.759, 8.632, 2.76], [9.699, 6.362, 8.735], [2.524, 4.85, 6.665]], "La": [[7.772, 3.225, 2.857], [8.215, 8.454, 6.312], [7.745, 1.501, 6.306], [2.425, 5.307, 9.849], [10.282, 5.669, 4.627], [4.257, 2.176, 4.553], [4.483, 2.3, 8.432], [4.382, 7.999, 0.851], [6.279, 5.021, 6.065], [10.119, 10.593, 8.505]], "Mg": [[1.003, 8.313, 10.86], [4.696, 7.446, 8.048], [6.08, 10.678, 1.003], [9.576, 3.978, 7.04], [1.588, 5.326, 1.866], [0.073, 10.519, 5.385], [2.535, 1.756, 0.576]], "O": [[9.549, 4.373, 8.989], [1.614, 6.648, 5.436], [2.992, 6.621, 7.73], [6.82, 3.356, 8.918], [10.733, 8.999, 6.711], [6.196, 6.116, 8.136], [4.176, 10.374, 1.421], [2.819, 2.745, 6.453], [9.084, 10.736, 5.237], [1.02, 9.552, 4.023], [2.36, 7.002, 0.333], [3.337, 5.635, 2.635], [8.815, 8.257, 8.718], [3.812, 4.373, 8.199], [0.513, 4.189, 6.339], [9.312, 1.54, 10.132], [5.443, 3.635, 3.16], [3.207, 3.656, 0.681], [4.251, 9.006, 9.446], [1.141, 3.092, 8.922], [2.396, 1.337, 2.601], [8.366, 3.754, 5.42], [7.131, 6.758, 4.875], [9.694, 1.749, 2.839], [9.769, 9.974, 10.772], [9.89, 1.974, 7.328], [7.769, 10.799, 8.048], [8.647, 5.459, 2.788], [5.935, 6.404, 2.044], [6.003, 8.755, 7.421], [2.914, 9.195, 6.859], [0.681, 1.438, 4.999], [10.387, 7.179, 10.596], [6.688, 9.222, 10.671], [9.501, 10.181, 2.452], [7.668, 0.976, 1.264], [1.301, 9.041, 9.067], [1.254, 0.336, 7.605], [4.62, 7.657, 5.433], [0.615, 6.352, 8.28], [3.881, 4.993, 5.25], [5.665, 2.644, 6.308], [3.016, 0.904, 9.849], [0.406, 4.732, 0.341], [6.338, 3.697, 0.52], [6.627, 9.915, 5.146], [8.971, 3.711, 0.608], [6.892, 1.346, 3.992], [8.908, 7.683, 1.565], [1.154, 9.521, 1.438], [4.647, 0.032, 7.583], [0.735, 4.105, 3.273], [4.814, 5.791, 10.667], [9.361, 7.966, 4.152], [9.171, 6.081, 6.818], [6.822, 9.232, 2.511], [0.168, 6.627, 2.391], [3.349, 8.313, 3.006], [8.086, 6.234, 10.469], [3.849, 10.789, 4.485], [0.443, 1.808, 0.811], [6.008, 0.883, 10.11]]}}, "run_times": ["melt and quench on the learned potential PET-MAD-S 1.6 (with VASP's single points, to correct its pressure), 6 runs (97 to 104 atoms): 7,491 to 9,339 s each on 4 vCPUs (AMD EPYC).", "r²SCAN+rVV10 relaxation in VASP, 6 runs (97 to 104 atoms): 344 to 1,194 s each on 16 vCPUs (AMD EPYC, Intel Xeon).", "r²SCAN response to a field in VASP, 4 runs (97 to 104 atoms): 2,449 to 3,075 s each on 16 vCPUs (AMD EPYC).", "r²SCAN+rVV10 force constants in VASP, 4 runs (97 to 104 atoms): 813 to 1,900 s each on 16 vCPUs (AMD EPYC, Intel Xeon).", "r²SCAN+rVV10 elastic constants in VASP, 6 runs (97 to 104 atoms): 991 to 3,153 s each on 16 vCPUs (AMD EPYC, Intel Xeon).", "HSE06 levels in VASP, 4 runs (97 to 104 atoms): 376 to 604 s each on 16 vCPUs (AMD EPYC).", "r²SCAN optical spectrum in VASP, 4 runs (97 to 104 atoms): 721 to 1,415 s each on 16 vCPUs (AMD EPYC, Intel Xeon)."]}